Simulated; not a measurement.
{"formula": "CsPbBrCl2", "space_group": "P4/mbm", "property": "refractive index and optical absorption", "method": {"name": "r²SCAN with spin–orbit coupling, by independent particles, with the shift that would give HSE06's gap without the coupling, and without excitons, local fields or phonons", "program": "dft", "known_error": "In our tests it missed 15 measured gaps of compounds of Tl, Pb or Bi by 0.4 eV on average, mostly too low, and eight refractive indices were 4% too high."}, "notes": ["Each transition is smeared by 0.1 eV, which limits how well an onset is placed.", "If this is a halide perovskite, its gap with the coupling is far too narrow: in our tests by 0.5 eV with germanium, and in static cubic cells by 1.1 to 2.1 with tin and 1.5 with lead.", "The remaining notes are on the crystal's structure and ground state.", "Without spin–orbit coupling, the gap in r²SCAN+rVV10 of a halide of Tl or Pb is typically about 10% too narrow.", "With spin–orbit coupling a gap in r²SCAN+rVV10 is usually too narrow, so it needn't be nearer the real one than the gap without."], "caution": "Some of these results are doubtful; see the notes after them.", "structure": {"cell": {"a": 7.732, "c": 5.985}, "sites": [["Cs", "2c", 0, 0.5, 0.5], ["Pb", "2a", 0, 0, 0], ["Br", "2b", 0, 0, 0.5], ["Cl", "4g", 0.178, 0.678, 0]], "relaxed_in": "r²SCAN+rVV10", "starting_structure": "a calculated one, made by putting other elements into a structure from the Materials Project or the Crystallography Open Database and relaxing it with the learned potential PET-OMat"}, "values": {"refractive_index_at_long_wavelengths": 2.03, "electronic_permittivity": 4.13, "refractive_index_at_589_nm": 2.2, "refractive_index_at_589_nm_by_polarisation": {"across c": 2.08, "along c": 2.43}, "birefringence_at_long_wavelengths": 0.209, "birefringence_at_589_nm": 0.353, "abbe_number": null, "onset_of_direct_absorption_at_1_per_μm_eV": 1.79, "onset_above_band_gap_eV": 0.08, "onset_of_direct_absorption_at_10_per_μm_eV": 2.98, "direct_absorption_at_589_nm_per_μm": 2.8, "efficiency_of_an_ideal_solar_cell_0.5_μm_thick_by_direct_absorption_percent": 24.6}, "ground_state": {"method": "r²SCAN+rVV10", "program": "dft", "energy_above_hull_meV_per_atom": 11, "magnetic_order": "none"}, "notes_on_the_results": {"notes": ["Every transition is moved up by 0.31 eV, which without the coupling would make the least direct gap 2.61 eV, as in HSE06. The coupling narrows r²SCAN's least direct gap by 0.90 eV, to 1.41 eV, which the shift makes 1.71 eV. It narrows r²SCAN's band gap by 0.90 eV, and the same change turns the 2.61 eV in HSE06 into 1.71 eV.", "The absorption at 589 nm is rough: near that height above the edge, a sum on this k-mesh without the coupling is up to 20% off the converged absorption. The absorption that is given below without the coupling is the converged one.", "Some polarisation reaches 1 per μm at 1.75 eV, and at 2.00 eV all of them do, a spread of 0.25 eV. By axis, it is first reached at 2.00 eV across c and 1.75 eV along c.", "Up to 9 eV, the mean ε₂, smoothed by 0.1 eV, has peaks of 3.8 at 4.9 eV and 2.6 at 7.8 eV.", "Light of 589 nm lies above the direct gap, so the index there is the real part of a complex one, which we haven't tested and which can change fast with the wavelength. The mean index rises by 0.0579 from 656 to 486 nm, for an Abbe number of 20.7, which doesn't count, since the crystal absorbs at or near those wavelengths.", "Sunlight (AM1.5G) offers 22.1 mA/cm² above the band gap of 1.71 eV, of which a film 500 nm thick on a mirror, with no reflection at its front, absorbs 19.0. With only the radiative loss of a perfect absorber with that gap, a film's efficiency would be 24.6%.", "Without the coupling, by the same functional and shift, absorption would reach 1 per μm at 2.68 eV, which is 0.07 eV above its band gap of 2.61 eV; the spread between polarisations would be 0.55 eV; the index at 589 nm would be 2.07; a film's efficiency would be 8.9%."]}, "run_times": {"this_property": ["r²SCAN single point, 2 runs (10 atoms): 4 s (36 k-points) and 14 s (175 k-points) on 4 vCPUs.", "r²SCAN single point with band energies, 2 runs (10 atoms, 36 k-points): 7 s (bands at 3 k-points) and 16 s (bands at 36 k-points) on 4 vCPUs (Intel Xeon).", "HSE06 single point with band energies (10 atoms, 36 k-points, bands at 2 k-points): 9 s on 16 vCPUs (AMD EPYC).", "r²SCAN+SOC single point with band energies (10 atoms, 36 k-points, with a search for the band edges over many further k-points): 17 s on 16 vCPUs (Intel Xeon).", "r²SCAN+SOC single point with independent-particle optics (10 atoms, 54 k-points, 3,456-point k-mesh for the optics, 210 bands): 13 min on 16 vCPUs (Intel Xeon).", "r²SCAN single point with independent-particle optics (10 atoms, 54 k-points, 3,456-point k-mesh for the optics, 105 bands): 67 s on 16 vCPUs (Intel Xeon).", "r²SCAN single point with independent-particle optics (10 atoms, 48 k-points, 12-point k-mesh for the optics, 105 bands, k·p interpolation between the k-points): 37 s on 4 vCPUs (AMD EPYC).", "Together these used 3.9 vCPU-hours."]}}